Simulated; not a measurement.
{"step": "BH3* → BH2* + H*", "covered_by": "O*, 9 in the cell, or 8.0 a nm²", "face": "Mo(110)", "about": "Part of a network of reactions for the thermal atomic layer deposition of Mo on itself. The slab was cut from the crystal at rev-vdW-DF2's lattice (a = 3.149 Å), and is 6.7 Å thick, with its lowest 50% of atoms held. In rev-vdW-DF2's tests of this slab with Cl, CO and an adatom, a finer k-mesh than the energies' moved an energy of adsorption by up to 0.03 eV (1.5%), a wider cell (where the site was the same) by 0.02 eV (0.8%), and more held layers by 0.02 eV (0.9%), where the percentages are of those energies' mean size. ", "method": "Plane-wave PAW DFT in our DFT code. rev-vdW-DF2 made the structures and vibrations, from starts that learned potentials proposed, and r²SCAN+rVV10, optB88-vdW and RPBE are single points on those structures. optB88-vdW is close kin to rev-vdW-DF2, so their agreement shows little. RPBE has no dispersion, so it binds large fragments too weakly, to the slab and to each other. A star marks what is adsorbed. Energies are electronic, with no zero-point energy unless they say so. PET-MAD ran with D3 dispersion. The slab is Mo64, with its lowest 32 atoms held, in a cell of 1.12 nm² by 22.5 Å, with a dipole correction. Its k-mesh is 2×2 shifted for structures and 3×3 for energies, which are extrapolated from a Gaussian smearing of 0.2 eV. Each energy had a search for lower electronic states. rev-vdW-DF2's also tested for a magnet, and the other methods have spin only where it found one. In a bond or a structure the slab's atoms are marked (s) and the layer's (l), and z is from the slab's highest atom under the layer alone. Atoms count as bonded within 1.22 times the sum of their covalent radii plus 0.1 Å, and hollows of different stacking aren't told apart. Wavenumbers are with the slab held still, so by the reduced mass the stretch of a bond to one of its atoms is too low, by up to about half where that atom is much the lighter. The layer is held still too, so the stretch of a heavy atom's bond to one of its light atoms can be several times too low. The layer's copies are spectators, and whatever the equation names is added to them. Every structure has that same count, which stay whole on the slab but are arranged anew, and its energy is taken against the layer alone, as its own search arranged it, which needn't be the lowest way. What is added can squeeze the spectators into the rest of a small cell, which can cost more than on a wide face at this coverage. Only a metal atom that is added, bare or in a complex, may bond to spectators, and not if one of its ligands is their like. Any other bond to one counts as another species, and so as another step. Whether such a layer would form, or last at a process's temperature, isn't tested here. Each reactant and product is at its lowest found, in a cell of its own with the whole layer.", "the_layer_alone_in_rev-vdW-DF2": {"copies_by_their_bonds": {"O to 3 Mo": 9}}, "search": "The learned potential PET-MAD began 18 scans and 40 guesses with the bonds half made, tried tops in 64 further arrangements of the spectators, and refined the lowest. DFT tried 3 of its lowest paths, and a lower one may exist. Moves between sites, of the spectators too, are taken to be faster than the step.", "known_errors": ["Against 15 barriers of small molecules on Ru, Rh, Ir and NiAl, derived from measurements (three are those of functionals that match molecular beams, one of them RPBE), the mean absolute error was 0.41 eV (46% of the mean size) in rev-vdW-DF2, 0.50 (55%) in r²SCAN+rVV10, 0.35 (39%) in optB88-vdW and 0.16 (18%) in RPBE. On average rev-vdW-DF2 put the 7 from the gas 0.56 eV (77%) too low, the 5 splittings on the surface 0.29 eV (31%) too low and the 3 recombinations 0.28 eV (22%) too high. In rev-vdW-DF2, 29 differences between them of over 0.2 eV (0.87 on average) were 58% off, and 86% had the right sign. So rev-vdW-DF2 missed our pass mark (0.2 eV and 25%, with differences under 50% off and 85% right in sign). RPBE met it. Trends between faces are barely tested. No measured case had a halogen, a precursor or a large ligand, or was on Mo or a silicide.", "That check is of clean faces. Among spectators only two values were checked, water's binding among O on Ru and CO's barrier to burning among O on Rh (with 0.44 of a layer, against the measured 0.5), and the mean absolute error was 0.18 eV (20% of the mean size) in rev-vdW-DF2, 0.33 (37%) in r²SCAN+rVV10, 0.18 (21%) in optB88-vdW and 0.27 (30%) in RPBE. These are too few for a pass.", "A lower arrangement may exist. A fragment that is no step's reactant has seldom had such a start.", "Of 161 random states and tops on covered faces, a search twice as long from another seed found one lower by over 0.1 eV for 29 (18%), by 1.12 eV at most, and only a higher one for 25. It found one for 1 of the 2 that had none.", "In 14 random cases with no spin in the narrower cells, VASP's r²SCAN+rVV10 gave the saddles' heights over their two ends within 0.008 eV of this program's on average (1.0% of their mean size), and 0.04 eV at worst."], "outcome": "The top is a saddle that was converged on DFT's forces, with a negative curvature along its mode. DFT relaxations from its two sides gave the structures before and after it. Those could stop at 0.05 eV/Å, so either may be a shelf and no true minimum.", "top_above_the_reactants_eV": {"covered": {"rev-vdW-DF2": 0.25, "r²SCAN+rVV10": 0.26, "optB88-vdW": 0.29, "RPBE": 0.22, "range": "0.07 eV, 27% of their mean size (0.04 eV without RPBE)"}, "clean": {"rev-vdW-DF2": 0.4, "r²SCAN+rVV10": 0.36, "optB88-vdW": 0.42, "RPBE": 0.35}}, "top_above_the_free_molecule_eV": {"covered": {"rev-vdW-DF2": -1.81, "r²SCAN+rVV10": -1.99, "optB88-vdW": -1.57, "RPBE": -1.21, "range": "0.78 eV, 47% of their mean size (0.42 eV without RPBE)", "signs": "agree"}, "clean": {"rev-vdW-DF2": -2.57, "r²SCAN+rVV10": -2.82, "optB88-vdW": -2.39, "RPBE": -2.09}}, "top_above_the_products_eV": {"covered": {"rev-vdW-DF2": 0.43, "r²SCAN+rVV10": 0.48, "optB88-vdW": 0.45, "RPBE": 0.34, "range": "0.14 eV, 33% of their mean size (0.05 eV without RPBE)"}, "clean": {"rev-vdW-DF2": 0.59, "r²SCAN+rVV10": 0.65, "optB88-vdW": 0.59, "RPBE": 0.55}}, "reaction_energy_eV": {"covered": {"rev-vdW-DF2": -0.19, "r²SCAN+rVV10": -0.22, "optB88-vdW": -0.16, "RPBE": -0.12, "range": "0.10 eV, 58% of their mean size (0.06 eV without RPBE)", "signs": "agree"}, "clean": {"rev-vdW-DF2": -0.2, "r²SCAN+rVV10": -0.29, "optB88-vdW": -0.17, "RPBE": -0.19}}, "rise_of_the_top_from_the_clean_face_eV": {"rev-vdW-DF2": 0.76, "r²SCAN+rVV10": 0.83, "optB88-vdW": 0.82, "RPBE": 0.88, "range": "0.12 eV, 15% of their mean size (0.07 eV without RPBE)", "signs": "agree"}, "rates": {"about": "By transition-state theory, at kT/h over the highest in free energy of the top and the two sides, with no tunnelling, diffusion or count of equivalent paths. Where two fragments meet, a constant is per site, and is to be multiplied by both coverages. The adsorbate's atoms vibrate harmonically on a rigid slab, with imaginary modes and those under 50 cm⁻¹ raised to that, which understates the entropy of what is loosely bound. They leave out the layer's own vibrations and the entropy of its arrangements.", "°C": [200, 300, 400], "forward": {"rev-vdW-DF2_zero_point_change_to_the_top_eV": -0.08, "rev-vdW-DF2_prefactor_over_the_top_at_300_°C_per_s": "1.3e+13", "log10_rate_constant_per_s": {"rev-vdW-DF2": [11.2, 11.6, 11.9], "r²SCAN+rVV10": [11.1, 11.5, 11.8], "optB88-vdW": [10.8, 11.3, 11.6], "RPBE": [11.5, 11.9, 12.1], "range": [0.7, 0.6, 0.5], "range_without_RPBE": [0.4, 0.3, 0.3]}}, "backward": {"rev-vdW-DF2_zero_point_change_to_the_top_eV": 0.0, "rev-vdW-DF2_prefactor_over_the_top_at_300_°C_per_s": "6.7e+12", "log10_rate_constant_per_s": {"rev-vdW-DF2": [8.2, 9.0, 9.6], "r²SCAN+rVV10": [7.7, 8.6, 9.2], "optB88-vdW": [8.0, 8.9, 9.5], "RPBE": [9.2, 9.8, 10.3], "range": [1.5, 1.2, 1.1], "range_without_RPBE": [0.5, 0.4, 0.4]}}, "from_the_gas": {"about": "Of an ideal gas that is trapped at every collision, and then either leaves or takes this step, on 15 sites a nm². It assumes a free way to where the path begins, which may be a ready hole in the layer, so the real chance may be orders of magnitude lower.", "collisions_per_site_and_s_at_10_Pa": [22000.0, 20000.0, 18000.0], "log10_chance_per_collision_if_the_way_in_is_free": {"rev-vdW-DF2": [0.0, 0.0, 0.0], "r²SCAN+rVV10": [0.0, 0.0, 0.0], "optB88-vdW": [0.0, 0.0, 0.0], "RPBE": [0.0, 0.0, 0.0], "range": [0.0, 0.0, 0.0], "range_without_RPBE": [0.0, 0.0, 0.0]}}}, "in_rev-vdW-DF2": {"apart": {"BH3*": "B to 3 Mo; H to 1 Mo (×3)", "BH2*": "B to 4 Mo; H to 1 Mo", "H*": "H to 3 Mo"}, "along_the_path": {"before": {"eV_against_the_top_on_the_structures_mesh": -0.17, "parting_B1–H3_Å": 1.36, "bonded": "B to 3 Mo; H to 1 Mo; H to 2 Mo"}, "top": {"eV_against_the_top_on_the_structures_mesh": 0.0, "parting_B1–H3_Å": 1.92, "bonded": "B to 3 Mo; H to 1 Mo; H to 2 Mo"}, "after": {"eV_against_the_top_on_the_structures_mesh": -0.23, "parting_B1–H3_Å": 2.61, "bonded": "B to 4 Mo; H to 1 Mo; H to 3 Mo"}}, "at_the_top": {"bonds_to_the_slab_Å": {"B1–Mo(s)": [2.22, 2.37, 2.48], "H2–Mo(s)": [1.92], "H3–Mo(s)": [1.88, 1.94]}, "own_bonds_Å": {"B1–H2": 1.28, "B1–H4": 1.2}, "bader_charge_e": -0.75, "bader_charges_e": {"B1": 0.6, "H2": -0.51, "H3": -0.32, "H4": -0.52}, "work_function_eV": {"the_layer_alone": 5.43, "with_it": 5.53}, "wavenumbers_cm-1": "599i 199 325 462 545 618 712 1077 1329 1342 1937 2541", "to_the_nearest_spectators_Å": ["H2–O(l) 2.59", "B1–O(l) 3.16", "B1–O(l) 3.30"], "structure_Å": "B1 0.00 0.00 1.43; H2 0.26 1.25 1.61; H3 -1.90 -0.18 1.24; H4 -0.04 -0.51 2.52; Mo(s) -1.23 -1.23 -0.17; Mo(s) 1.49 -1.23 -0.12; Mo(s) 0.73 1.25 -0.26; Mo(s) -2.06 1.22 -0.09; O(l) -1.66 2.89 1.03; O(l) 1.22 -2.89 1.01; O(l) -1.48 -2.91 1.03"}}, "doubts": ["The barrier to getting through the layer from the gas has no estimate here, and may be what limits this step."], "run_times": ["a search for a fragment's layers with the learned potential PET-MAD (89 atoms): 1,288 s on 16 vCPUs (AMD EPYC).", "anneals by molecular dynamics, and relaxations with a learned potential, and not DFT (73 atoms): 126 s on one shared H100.", "relaxations with a learned potential, and not DFT (73 atoms): 1 s on one shared H100.", "rev-vdW-DF2 relaxation of a slab in our DFT code, 4 runs (73 atoms): 36 to 61 s each on 16 vCPUs (AMD EPYC).", "rev-vdW-DF2 single point on a slab in our DFT code, with a search for lower electronic states, 3 runs (73 to 77 atoms): 18 to 313 s each on 16 vCPUs (AMD EPYC).", "a search for a fragment's poses with the learned potential PET-MAD (68 atoms): 85 s on 16 vCPUs (AMD EPYC).", "a search for a step's saddles with the learned potential PET-MAD, 2 runs (68 to 77 atoms): 258 to 750 s each on 16 vCPUs (AMD EPYC, Intel Xeon).", "a search for a fragment's poses among spectators with the learned potential PET-MAD (77 atoms): 162 s on 16 vCPUs (AMD EPYC).", "rev-vdW-DF2 search for a saddle and its ends in our DFT code, with the learned potential PET-MAD choosing the steps (77 atoms): 594 s on 16 vCPUs (AMD EPYC).", "r²SCAN+rVV10 single point on a slab in our DFT code, with a search for lower electronic states, 2 runs (73 to 77 atoms): 95 to 514 s each on 16 vCPUs (AMD EPYC, Intel Xeon).", "optB88-vdW single point on a slab in our DFT code, with a search for lower electronic states, 2 runs (73 to 77 atoms): 36 to 62 s each on 16 vCPUs (AMD EPYC).", "RPBE single point on a slab in our DFT code, with a search for lower electronic states, 2 runs (73 to 77 atoms): 32 to 65 s each on 16 vCPUs (AMD EPYC, Intel Xeon).", "rev-vdW-DF2 force constants of an adsorbate by finite differences in our DFT code (77 atoms): 597 s on 16 vCPUs (Intel Xeon)."]}